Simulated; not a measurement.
{"formula": "HgGa2S4", "space_group": "I-4", "property": "surface energy and band edges", "of": {"face": "(1 0 1)", "terminations": ["S, with Hg at 0.65 Å, S at 1.32 Å and Ga at 1.88 Å beneath it as cut", "S, with Ga at 0.44 Å, S at 0.90 Å and Ga at 1.67 Å beneath it as cut"]}, "method": {"name": "r²SCAN on a slab", "program": "dft"}, "notes": ["The cut breaks 3.1 Ga–S (2.29 Å) and 3.1 Hg–S (2.56 Å) bonds per nm², for the two new faces together.", "The slab's two sides differ, so its energy and stress are their means, and any pair of numbers is in the order of the terminations.", "The slab is bare and stoichiometric. A learned potential (PET-OMat) chose its cut.", "The values leave out spin–orbit coupling.", "The remaining notes are on the crystal's structure and ground state.", "The gap in r²SCAN is typically 20 to 30% too narrow, by our tests."], "caution": "Some of these results are doubtful; see the notes after them.", "values": {"mean_surface_energy_J_per_m2": null, "ionisation_energy_eV": null, "electron_affinity_eV": null}, "structure": {"cell": {"a": 5.588, "c": 10.26}, "sites": [["Hg", "2a", 0, 0, 0], ["Ga", "2b", 0, 0, 0.5], ["Ga", "2c", 0, 0.5, 0.25], ["S", "8g", 0.2306, 0.2269, 0.6365]], "relaxed_in": "r²SCAN", "starting_structure": "a measured one from the Crystallography Open Database", "slab": {"atoms": 35, "thickness_A": 24.5, "surface_cell": {"a": 5.59, "b": 6.48, "gamma": 115.6}}}, "ground_state": {"method": "r²SCAN", "program": "dft", "energy_above_hull_meV_per_atom": 0, "magnetic_order": "none"}, "notes_on_the_results": {"notes": ["As cut, the slab has an electric field inside, from a polar cut or from charge that passes between its sides, and it wasn't relaxed. Another termination of this face needn't have one. Such a field tilts a slab's levels, and makes its energy depend on its thickness. So its figures are unreliable, and none is given as a value.", "The remaining notes are on the crystal's structure and ground state.", "Learned potentials relaxed some other structures of this formula and put them higher, and DFT didn't calculate them, so one may still be lower."], "on_the_method": {"known_error": "None applies, since it gives no value."}}, "run_times": {"this_property": ["The learned potential PET-OMat, first guess at the structure, which DFT may not use (7 atoms): 12 s on 4 vCPUs (AMD EPYC).", "The learned potential PET-OMat, screening and relaxations of candidate slabs, 4 runs (at most 128 atoms): from 66 s (1 face) to 7.8 min (13 faces) on 16 vCPUs (AMD EPYC), summing to 12 min.", "r²SCAN single point, 14 runs: from 15 s (35 atoms, 16 k-points, cell with vacuum) to 2.0 min (42 atoms, 81 k-points, cell with vacuum) on 16 vCPUs (AMD EPYC), summing to 12 min.", "r²SCAN single point, 7 runs: from 9 s (7 atoms, 112 k-points) to 42 s (28 atoms, 8 k-points, cell with vacuum) on 4 vCPUs (AMD EPYC), summing to 2.2 min.", "r²SCAN relaxation in a fixed cell, 4 runs (6 k-points, cell with vacuum): from 18 s (28 atoms, 5 steps) to 2.2 min (84 atoms, 9 steps) on 16 vCPUs (AMD EPYC), summing to 3.8 min.", "r²SCAN single point with band energies, 2 runs (cell with vacuum): 45 s (42 atoms, 8 k-points, bands at 18 k-points) and 1.9 min (84 atoms, 6 k-points, bands at 14 k-points) on 16 vCPUs (AMD EPYC).", "r²SCAN single point with band energies (7 atoms, 4×4×4 k-mesh, bands at 1 k-point): 6 s on 4 vCPUs (AMD EPYC).", "HSE06 single point with band energies (7 atoms, 4×4×4 k-mesh, bands at 1 k-point): 31 s on 16 vCPUs (Intel Xeon).", "HSE06 single point (28 atoms, 6 k-points, cell with vacuum): 49 s on 16 vCPUs (AMD EPYC).", "Together these used 8.6 vCPU-hours.", "These runs were for 6 cuts of its faces together."]}}